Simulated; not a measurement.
{"series": "Al(CH3CH(CH2)CH3)2Cl* → Al(CH3CH(CH2)CH3)Cl* + CH3CH(CH2)CH3* (CH3CH(CH2)CH3 is isobutyl, C4H9), on the clean faces of conductors", "what_changes": "the face", "about": "These values are gathered from the members' own records, and the series may have further members that aren't given here. A pair of members is compared in the methods that have both. The methods disagree on it if two put it in opposite orders, each by more than any stated margin, and it's otherwise too close to tell if one is within that margin. Signs are counted likewise. A percentage is null where the mean size is within the margin. Agreement between methods doesn't show that they're right.", "quantities": [{"quantity": "the reaction's energy, in eV"}, {"quantity": "the barrier, as the rise from the reactants to the highest of them, the top and the products, in eV", "methods_and_checks": ["Plane-wave PAW DFT. rev-vdW-DF2 made the structures and vibrations, from starts that learned potentials proposed, and r²SCAN+rVV10, optB88-vdW and RPBE are single points on those structures. optB88-vdW is close kin to rev-vdW-DF2, so their agreement shows little, and RPBE has no dispersion, so it binds large fragments too weakly. A star marks what is adsorbed. Each fragment is alone in its cell on a clean face, where a film that grows is crowded and rough. Energies are electronic, with no zero-point energy unless they say so. Against 15 barriers of small molecules on Ru, Rh, Ir and NiAl, derived from measurements (three are those of functionals that match molecular beams, one of them RPBE), the mean absolute error was 0.41 eV (46% of the mean size) in rev-vdW-DF2, 0.50 (55%) in r²SCAN+rVV10, 0.35 (39%) in optB88-vdW and 0.16 (18%) in RPBE. On average rev-vdW-DF2 put the 7 from the gas 0.56 eV (77%) too low, the 5 splittings on the surface 0.29 eV (31%) too low and the 3 recombinations 0.28 eV (22%) too high. In rev-vdW-DF2, 29 differences between them of over 0.2 eV (0.87 on average) were 58% off, and 86% had the right sign. So rev-vdW-DF2 missed our pass mark (0.2 eV and 25%, with differences under 50% off and 85% right in sign). RPBE met it. Trends between faces are barely tested. No measured case had a halogen, a precursor or a large ligand, or was on Mo or a silicide. In all 26 whole reactions that were checked against tabulated enthalpies (of metal halides, carbonyls and RuO₄), all four methods put the way from the gaseous precursor to the film too far uphill, by a mean 1.6 to 1.9 eV a molecule (47% to 57% of the mean size). Their spread doesn't show this error, and how it's shared among the steps is unknown."], "members": [{"member": "Al₃Sc(111)", "rev-vdW-DF2": 0.62, "r²SCAN+rVV10": 0.64, "optB88-vdW": 0.64, "RPBE": 0.69}, {"member": "Al₃Ta(110)", "note": "Al(CH3CH(CH2)CH3)2Cl* has a pose 0.11 eV lower in rev-vdW-DF2 that counts as broken, though its Al–C distance is only 2.76 Å, so its energy depends on where a bond is taken to end.", "rev-vdW-DF2": 0.14, "r²SCAN+rVV10": 0.24, "optB88-vdW": 0.13, "RPBE": 0.03}, {"member": "Al₃Ti(110)", "note": "On a rigid slab the saddle has no imaginary mode, so its lowest one is left out of the rates.", "rev-vdW-DF2": 0.15, "r²SCAN+rVV10": 0.14, "optB88-vdW": 0.14, "RPBE": 0.09}, {"member": "CoAl(110)", "note": "On the lowest proposed path DFT found no saddle, and its start relaxed straight to the products.", "r²SCAN+rVV10": 0.01, "optB88-vdW": 0.12, "RPBE": 0.0}, {"member": "D0₂₃-ZrAl₃(110)", "note": "On the lowest proposed path DFT found no saddle, and its start relaxed straight to the products.", "rev-vdW-DF2": 0.0, "r²SCAN+rVV10": 0.0, "optB88-vdW": 0.0, "RPBE": 0.0}, {"member": "IrAl(110)", "r²SCAN+rVV10": 0.59, "RPBE": 0.44}, {"member": "NiAl(100)", "rev-vdW-DF2": 0.36, "r²SCAN+rVV10": 0.35, "optB88-vdW": 0.44, "RPBE": 0.27}, {"member": "NiAl(110)", "rev-vdW-DF2": 0.28, "r²SCAN+rVV10": 0.27, "optB88-vdW": 0.3, "RPBE": 0.27}, {"member": "Ni₂Al₃(10-11)", "rev-vdW-DF2": 0.37, "r²SCAN+rVV10": 0.42, "optB88-vdW": 0.43, "RPBE": 0.23}, {"member": "RhAl(110)", "rev-vdW-DF2": 0.47, "r²SCAN+rVV10": 0.55, "optB88-vdW": 0.51, "RPBE": 0.24}, {"member": "RuAl(100)", "rev-vdW-DF2": 0.82, "r²SCAN+rVV10": 1.09, "optB88-vdW": 0.76, "RPBE": 0.59}, {"member": "RuAl(110)", "rev-vdW-DF2": 0.22, "r²SCAN+rVV10": 0.25, "optB88-vdW": 0.23, "RPBE": 0.18}, {"member": "γ-TiAl(110)", "note": "On the lowest proposed path DFT found no saddle, and its start relaxed straight to the products.", "rev-vdW-DF2": 0.0, "r²SCAN+rVV10": 0.0, "optB88-vdW": 0.0, "RPBE": 0.0}, {"member": "η₂-CuAl(001)", "note": "In DFT a rough band between a minimum of the reactants and one of the products showed no saddle above both, so the top is the highest minimum on it.", "rev-vdW-DF2": 0.15, "r²SCAN+rVV10": 0.16, "optB88-vdW": 0.17, "RPBE": 0.0}, {"member": "θ-CuAl₂(001)", "rev-vdW-DF2": 0.52, "r²SCAN+rVV10": 0.48, "RPBE": 0.62}, {"member": "θ-CuAl₂(101)", "rev-vdW-DF2": 0.38, "r²SCAN+rVV10": 0.33, "optB88-vdW": 0.41, "RPBE": 0.55}]}]}